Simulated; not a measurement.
{"formula": "Ba2SrTeO6", "space_group": "R-3", "property": "point defect", "of": {"defect": "Li on Sr's site"}, "method": {"name": "HSE06 supercell at one k-point, with the atoms held where r²SCAN left them after a search in PBEsol, and corrected for its size", "program": "VASP 6.6.1, with our DFT code for the band gap and the permittivities, and pydefect 0.10.1 for the correction", "known_error": "Only two deep acceptors' levels were checked, which were 0.06 and 0.13 eV deeper than measured; it binds localised holes less deeply than our study in r²SCAN, by up to 2 eV in the widest gaps."}, "notes": ["Charges from +1 to −1 were calculated, in a supercell of 60 atoms whose images lie 10.4 Å apart. There, at one mean-value k-point, away from Γ, VASP relaxed nine defect structures with PBEsol, and then, with r²SCAN, the best at each charge that the defect held. A relaxation stops, often at its first step in the second functional, once it is predicted to gain under 4 meV more in the first or 8 meV in the second, and that gain is counted. One that runs out of steps may have up to 50 meV left. The size correction (after Kumagai and Oba) uses a static permittivity of 15.0 to 19.5 by axis.", "VASP then ran HSE06 on three of the defect's structures and on the perfect cell, with the atoms held. Those are the states that were stable in r²SCAN or might become so, and the hybrid hasn't tested any other charge. The valence-band top is the perfect cell's highest level, moved by r²SCAN's step from its k-point to the true top, and the gap of 5.3 eV is HSE06's by our DFT code. These values leave out spin–orbit coupling, which hardly changes the ground state's gap.", "This Li has no valence electron left to give once the defect's charge is −1, so at +1 the further holes are on the host's atoms. Only the nearest neighbours are listed, so longer bonds may be left out.", "The remaining notes are on the crystal's structure and ground state.", "The gap in r²SCAN is typically 20 to 30% too narrow, by our tests."], "caution": "Some of these results are doubtful; see the notes after them.", "values": {"host_band_gap_eV": 5.28, "stable_charges": [1, 0, -1], "transition_levels": [{"charges": "+1/0", "above_valence_band_eV": 0.66, "below_conduction_band_eV": 4.61}, {"charges": "0/-1", "above_valence_band_eV": 0.67, "below_conduction_band_eV": 4.61}]}, "structure": {"cell": {"a": 6.113, "c": 14.745}, "sites": [["Ba", "6c", 0, 0, 0.2516], ["Sr", "3a", 0, 0, 0], ["Te", "3b", 0, 0, 0.5], ["O", "18f", 0.0399, 0.4721, 0.2422]], "relaxed_in": "r²SCAN", "starting_structure": "a calculated one from the Materials Project"}, "ground_state": {"method": "r²SCAN", "program": "our DFT code", "energy_above_hull_meV_per_atom": 0, "magnetic_order": "none"}, "notes_on_the_results": {"notes": ["As the Fermi level rises through the gap, the defect's charge goes from +1 to 0, then −1. (+1/0) lies 0.66 eV above the valence-band top and 4.61 eV below the conduction-band bottom. (0/−1) lies 0.67 eV above the valence-band top and 4.61 eV below the conduction-band bottom.", "Counting from the valence-band top, the study from r²SCAN's energies, in the same gap, has (+1/0) unsettled at 0.09 eV; (0/−1) at 1.05 eV. That study's energy at a charge of 0 isn't plain r²SCAN's, whose self-interaction tends to spread a carrier. The trapped hole's energy is taken from its orbital, as calculated in the same structure without that carrier.", "At a charge of −1, it has 6 O at 2.28 to 2.40 Å, where Sr had 6 O at 2.41 Å. At a charge of 0, with one unpaired electron and 89% of the atoms' spin on two O, it has 6 O at 2.16 to 2.54 Å, where Sr had 6 O at 2.41 Å. At a charge of +1, it has 5 O at 2.00 to 2.41 Å, where Sr had 6 O at 2.41 Å (of which 1 O is now 2.92 Å away), and lies 0.3 Å off the site, and 2 O atoms have moved 0.6 to 0.8 Å off their sites, and two O have formed a bond of 1.54 Å.", "With self-interaction taken out, the study in r²SCAN traps a hole 1.05 eV from the valence-band top, at a charge of 0. Methods can differ by half an eV or more on such a carrier, even on one structure.", "The charge 0 is stable by only 0.01 eV, which is within this method's error, so it may not be stable at all. In the study in r²SCAN, the last hole at a charge of +1 is bound hardly more deeply, if at all, than one that traps itself in the perfect crystal, which gains 0.64 eV with its self-interaction avoided. So it may belong or pass to the host, and that charge may not be stable. HSE06 often makes so wide a gap too narrow, by a few tenths of an eV or, in the widest, by over 2 eV, so levels may lie further from one edge or both than is given, and one just inside the true gap may be missed."]}, "run_times": {"this_property": ["Our DFT code, r²SCAN single point (10 atoms, 4×4×4 k-mesh): 6 s on 4 vCPUs (AMD EPYC).", "Our DFT code, HSE06 single point with band energies (10 atoms, 3×3×3 k-mesh, bands at 4 k-points): 30 s on 16 vCPUs (AMD EPYC).", "Our DFT code, r²SCAN single point with band energies (10 atoms, 5×5×5 k-mesh, bands at 4 k-points): 7 s on 4 vCPUs (AMD EPYC).", "Our DFT code, r²SCAN DFPT Γ-point phonons, permittivity and Born charges with their ground state (10 atoms, 4×4×4 k-mesh, further k-points of its own for the field's response): 24 s on 16 vCPUs (AMD EPYC).", "pydefect, finite-size charge corrections, 13 runs: 2 to 3 s each on 4 vCPUs, summing to 28 s.", "Its runs, timed or not, include those on the perfect crystal, and the semilocal search for the defect's structures."]}}